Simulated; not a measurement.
{"formula": "ZrVSe4", "space_group": "C2/m", "property": "magnetic moments under pressure", "method": {"name": "r²SCAN+rVV10, from cells of slightly less and more volume with the shape and atoms relaxed, at 0 K", "program": "dft", "known_error": "In our tests of r²SCAN on three strongly magnetic metals, the net moment's fall with pressure was within 12% of the measured one in two of them, but three times too small in YFe₂, and in 29 crystals whose d ln m/d ln V was 1 or more, another meta-GGA found no magnetic order in half, and typically differed by a factor of two in the rest."}, "notes": ["Its molecules, chains or layers are only weakly bound to one another, so the modulus, and any slope per GPa, is rough.", "The remaining notes are on the crystal's structure and ground state.", "Without a U, r²SCAN+rVV10 can turn an insulating sulfide or selenide with moments into a metal, as r²SCAN did GaV₄S₈ in our tests, though most such metals had no gap in HSE06 either.", "r²SCAN+rVV10 can give a metal moments that are too large, or that the real one lacks, and can choose the wrong order."], "caution": "The crystal's structure or ground state is in some doubt; see the notes after the results.", "structure": {"cell": {"a": 13.745, "b": 3.616, "c": 6.25, "beta": 116.8}, "sites": [["Zr", "2a", 0, 0, 0], ["V", "2d", 0, 0.5, 0.5], ["Se", "4i", 0.124, 0, 0.7731], ["Se", "4i", 0.3702, 0, 0.693]], "relaxed_in": "r²SCAN+rVV10", "starting_structure": "a calculated one from the Alexandria database"}, "values": {"log_moment_slope_with_log_volume": 0.26, "hydrostatic_bulk_modulus_GPa": 29.9}, "ground_state": {"method": "r²SCAN+rVV10", "program": "dft", "energy_above_hull_meV_per_atom": 78, "magnetic_order": "ferromagnetic", "kind_of_order_is_decided_in_this_method": false}, "notes_on_the_results": {"notes": ["With 2% less and more volume (steps of 0.02 in ln V), and the shape and atoms relaxed, in the same magnetic order, the pressure changes by +0.67 and −0.52 GPa, which is a bulk modulus of 29.9 GPa. Each 1% of volume changes a by 0.59%, b by 0.16% and c by 0.13%, and the angles too.", "The integral of the spin density's size, which is 0.37 μB per atom, changes by −0.60% when squeezed and by +0.44% when stretched, so d ln m/d ln V is 0.26. The net moment changes by +0.011 and −0.009 μB per formula unit.", "The remaining notes are on the crystal's structure and ground state.", "The magnetic order is undecided, since the lowest states are too close to rank with confidence."]}, "run_times": {"this_property": ["r²SCAN+rVV10 relaxation in a fixed cell, 9 runs (6 atoms, 648 k-points, spin-polarised): from 24 s (1 step) to 82 s (3 steps) on 16 vCPUs (Intel Xeon), summing to 7.5 min."]}}